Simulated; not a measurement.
{"subject": "a clean grain boundary", "material": "Mo (bcc)", "boundary": "Σ37 (743)[-111] symmetric tilt boundary", "method": "Plane-wave PAW DFT in our DFT code, at 0 K, without vibrations or spin–orbit coupling. The cell is a periodic bicrystal of 70 atoms, with two equivalent boundaries about 13 Å apart. r²SCAN relaxed its atoms (to 0.01 eV/Å, from a shaken start in place of the program's test for saddles) and its third vector, with the other two held at r²SCAN's bulk lattice. The boundary's energy is the bicrystal's excess over the perfect crystal, on the same k-points in the plane. The work of separation is the energy to part one boundary into two faces in the same repeat, so it has no plastic work and no larger reconstruction. The faces are as the cut leaves them, and may keep part of the boundary. r²SCAN relaxed the faces on a coarser mesh, and their energy is on the bicrystal's. The values in PBEsol and RPBE are single points on r²SCAN's structures, scaled evenly to each method's own bulk volume. The bicrystal's mesh has 78 k-points, a Gaussian smearing of 0.15 eV is extrapolated to none, and the smooth cutoff's middle is 450 eV in r²SCAN, 450 eV in PBEsol and 450 eV in RPBE. The search for lower electronic states was on for these energies.", "search": "Potentials only proposed the structures. 1,162 trials, many with annealing, varied the grains' slide and the boundary's number of atoms, in repeats of up to 2 coincidence cells. Most ran on the learned potential NEP89, and the learned potential PET-MAD ranked the best. The first two searches, which were independent, ended on the same energy. r²SCAN relaxed 5 candidates, and this is the lowest that ended soundly, or the simplest within 0.003 J/m² plus 0.7% of it. The cut is the weakest that the potential found among 62 flat and wavy ones, with the two weakest compared in r²SCAN.", "lab_check": "This sort missed its lab check, of clean boundaries in metals. The median of three of our higher-energy boundaries stood for a polycrystal. The energies were measured hot, and ours are at 0 K. Works of separation are unchecked.", "our_tests": "These are of samples from all our crystals. Of 62 boundaries searched again, about three times as long and from other seeds, 4 fell by 3 to 5% in energy and no other by over 1%. In 30, grains 1.7 times as thick changed the energy by 1.3% on average (at most 6.5%), and the excess volume by 0.03 Å (10% of its mean). Relaxing 13 again, with no symmetry and the program's own tolerances and test for saddles, left 12 within 0.5%, while one grain of the other transformed. On six, VASP's r²SCAN was within 3% of our DFT code's in the work of separation, and in the energy within 4%, or 0.003 J/m² for a twin of 0.02.", "doubts": ["Some of these results are doubtful; see the notes after them."], "geometry": {"relation": "The upper grain is the lower one turned by 180° about the boundary's normal.", "disorientation_deg": 50.6, "lower_grain's_directions": {"x": "[-111]", "y": "[1 -10 11]"}, "r²SCAN_lattice_constants_A": [3.151, 3.151, 3.151], "in_series": ["symmetric tilt about [-111], at 50.6° (the tilt angle, which is 0° on (110))"]}, "boundary_energy_J_m2": {"r²SCAN": 1.596, "PBEsol": 1.549, "RPBE": 1.426}, "work_of_separation_J_m2": {"r²SCAN": 4.85, "PBEsol": 5.13, "RPBE": 4.19}, "agreement": "The methods agree on the sign of the boundary's energy, and span 11% of r²SCAN's value. The methods agree on the sign of the work of separation, and span 19% of r²SCAN's value.", "r²SCAN_form": {"about": "A bond joins atoms within 3.8 Å. An atom is disturbed if its nearest shells, of twelve or more atoms, lie, as a root mean square, over a tenth of the shortest bond from their places in either grain. A hole's radius is the distance from its middle to the nearest nucleus. Counts are for one boundary.", "excess_volume_A3_per_A2": 0.15, "repeat_in_coincidence_cells": 1, "repeat's_area_A2": 42.7, "the_boundary's_plane_is": "no mirror or glide plane", "disturbed_atoms_per_nm2": 28.1, "net_bonds_missing_per_nm2": 4.7, "bonds_cut_in_separation_per_nm2": 60.9, "shortest_distances_A": {"bicrystal": {"Mo–Mo": 2.51}, "bulk": {"Mo–Mo": 2.73}}, "roomiest_hole's_radius_A": {"bicrystal": 2.03, "bulk": 1.76}}, "r²SCAN_sites": {"about": "The 12 most disturbed of the boundary's unlike sites, and then the bulk's.", "columns": ["element", "height_over_the_boundary_A", "in_each_repeat", "bonds", "shortest_bond_A", "mean_bond_A", "voronoi_volume_A3", "bader_charge_e"], "rows": [["Mo", 0.28, 1, 13, 2.51, 2.89, 15.6, -0.08], ["Mo", 0.74, 1, 15, 2.65, 3.1, 17.9, 0.03], ["Mo", 0.41, 1, 14, 2.68, 2.92, 15.9, 0.01], ["Mo", 0.43, 1, 14, 2.73, 2.96, 16.6, 0.01], ["Mo", -2.03, 1, 13, 2.51, 2.88, 15.2, -0.09], ["Mo", -0.97, 1, 13, 2.73, 2.95, 17.0, -0.05], ["Mo", 1.7, 1, 14, 2.63, 2.92, 15.5, 0.0], ["Mo", -2.52, 1, 15, 2.61, 3.08, 17.5, 0.05], ["Mo", 1.78, 1, 13, 2.65, 2.9, 16.0, -0.02], ["Mo", -0.94, 1, 13, 2.71, 2.9, 16.0, -0.03], ["Mo", 1.93, 1, 13, 2.65, 2.9, 16.1, 0.0], ["Mo", -0.93, 1, 14, 2.63, 2.91, 15.2, -0.01], ["Mo", "bulk", null, 14, 2.73, 2.91, 15.6, 0.0]]}, "r²SCAN_other_forms": [{"repeat_in_coincidence_cells": 1, "boundary_energy_J_m2": 1.693, "excess_volume_A3_per_A2": 0.15}, {"repeat_in_coincidence_cells": 1, "boundary_energy_J_m2": 1.741, "excess_volume_A3_per_A2": 0.17}], "r²SCAN_structure": {"about": "The relaxed bicrystal, in Cartesian Å. One boundary lies at z = 12.97, and the other at about 0.", "cell": [[2.729, 0.0, 0.0], [-0.91, 15.649, 0.0], [0.0, 0.0, 25.946]], "atoms": ["Mo 0.47 6.28 0.28", "Mo 0.47 1.84 0.41", "Mo -0.45 13.01 0.43", "Mo 2.21 8.72 0.74", "Mo 2.18 4.15 1.70", "Mo 1.32 15.35 1.78", "Mo 1.34 10.93 1.93", "Mo 1.32 6.52 2.68", "Mo 1.31 2.02 3.00", "Mo 0.45 13.22 3.09", "Mo 0.44 8.84 3.47", "Mo 0.36 4.35 4.16", "Mo -0.50 15.55 4.33", "Mo -0.47 11.12 4.54", "Mo 2.20 6.68 5.17", "Mo 2.20 2.24 5.55", "Mo 1.35 13.44 5.68", "Mo 1.34 9.00 6.06", "Mo 1.29 4.56 6.71", "Mo 1.32 0.13 6.90", "Mo 0.44 11.33 7.08", "Mo 0.39 6.85 7.76", "Mo 0.40 2.46 8.14", "Mo -0.47 13.67 8.24", "Mo -0.49 9.18 8.56", "Mo 2.23 4.76 9.33", "Mo 2.25 0.33 9.48", "Mo 1.34 11.54 9.57", "Mo 1.34 7.01 10.45", "Mo 1.33 2.62 10.75", "Mo 0.41 13.82 10.79", "Mo 0.38 9.39 10.94", "Mo 0.48 4.90 12.00", "Mo 0.43 0.41 12.03", "Mo -0.51 11.65 12.05", "Mo 1.35 9.37 13.25", "Mo 1.35 13.81 13.38", "Mo 2.27 2.64 13.40", "Mo -0.39 6.92 13.72", "Mo -0.36 11.50 14.67", "Mo 0.50 0.30 14.76", "Mo 0.48 4.72 14.91", "Mo 0.50 9.13 15.65", "Mo 0.51 13.63 15.97", "Mo 1.37 2.43 16.07", "Mo 1.38 6.81 16.44", "Mo 1.46 11.30 17.13", "Mo 2.32 0.10 17.30", "Mo 2.29 4.52 17.51", "Mo -0.39 8.97 18.14", "Mo -0.38 13.41 18.52", "Mo 0.47 2.21 18.65", "Mo 0.48 6.65 19.03", "Mo 0.53 11.09 19.68", "Mo 0.50 15.51 19.88", "Mo 1.38 4.32 20.05", "Mo 1.43 8.80 20.73", "Mo 1.42 13.19 21.11", "Mo 2.29 1.98 21.21", "Mo 2.31 6.47 21.53", "Mo -0.41 10.89 22.30", "Mo -0.43 15.32 22.46", "Mo 0.48 4.10 22.55", "Mo 0.48 8.63 23.42", "Mo 0.49 13.03 23.72", "Mo 1.41 1.83 23.76", "Mo 1.44 6.26 23.91", "Mo 1.34 10.75 24.98", "Mo 1.39 15.24 25.01", "Mo 2.33 4.00 25.02"]}, "notes_on_the_results": {"doubts": ["The grains are distorted even in their middles (an atom's neighbours lie up to 0.14 Å from their places), so the two boundaries interact. ", "Its other forms may differ from it only in their grains' thickness."]}, "run_times": ["search for the boundary's low forms, on the learned potential NEP89 (in LAMMPS) and the learned potential PET-MAD, 2 runs: 275 to 297 s each on 16 vCPUs (AMD EPYC, Intel Xeon).", "r²SCAN relaxation of the bulk, in our DFT code (1 atoms): 12 s on 16 vCPUs (AMD EPYC).", "r²SCAN relaxation of one form of the boundary, with single points of it and of the perfect crystal, in our DFT code, 5 runs (66 to 72 atoms): 320 to 553 s each on 16 vCPUs (AMD EPYC).", "r²SCAN single points of the bicrystal and the perfect crystal, in our DFT code, 3 runs (70 to 72 atoms): 750 to 854 s each on 16 vCPUs (AMD EPYC).", "search for the weakest cut, on the learned potential PET-MAD (70 atoms): 40 s on 16 vCPUs (AMD EPYC).", "r²SCAN relaxation and single point of the cleaved cell, in our DFT code, 2 runs (70 atoms): 1,187 to 1,231 s each on 16 vCPUs (AMD EPYC).", "PBEsol relaxation of the bulk, in our DFT code (1 atoms): 13 s on 16 vCPUs (AMD EPYC).", "PBEsol single points of the bicrystal and the perfect crystal, in our DFT code (70 atoms): 342 s on 16 vCPUs (AMD EPYC).", "PBEsol single point of the cleaved cell, in our DFT code (70 atoms): 552 s on 16 vCPUs (AMD EPYC).", "RPBE relaxation of the bulk, in our DFT code (1 atoms): 13 s on 16 vCPUs (AMD EPYC).", "RPBE single points of the bicrystal and the perfect crystal, in our DFT code (70 atoms): 302 s on 16 vCPUs (AMD EPYC).", "RPBE single point of the cleaved cell, in our DFT code (70 atoms): 534 s on 16 vCPUs (AMD EPYC)."]}